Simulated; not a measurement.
{"subject": "a clean grain boundary", "material": "Mo (bcc)", "boundary": "Σ9 (221)[1-10] symmetric tilt boundary", "method": "Plane-wave PAW DFT in our DFT code, at 0 K, without vibrations or spin–orbit coupling. The cell is a periodic bicrystal of 48 atoms, with two equivalent boundaries about 13 Å apart. r²SCAN relaxed its atoms (to 0.01 eV/Å, from a shaken start in place of the program's test for saddles) and its third vector, with the other two held at r²SCAN's bulk lattice. The boundary's energy is the bicrystal's excess over the perfect crystal, on the same k-points in the plane. The work of separation is the energy to part one boundary into two faces in the same repeat, so it has no plastic work and no larger reconstruction. The faces are as the cut leaves them, and may keep part of the boundary. r²SCAN relaxed the faces on a coarser mesh, and their energy is on the bicrystal's. The values in PBEsol and RPBE are single points on r²SCAN's structures, scaled evenly to each method's own bulk volume. The bicrystal's mesh has 120 k-points, a Gaussian smearing of 0.15 eV is extrapolated to none, and the smooth cutoff's middle is 450 eV in r²SCAN, 450 eV in PBEsol and 450 eV in RPBE. The search for lower electronic states was on for these energies.", "search": "Potentials only proposed the structures. 2,427 trials, many with annealing, varied the grains' slide and the boundary's number of atoms, in repeats of up to 3 coincidence cells. Most ran on the learned potential NEP89, and the learned potential PET-MAD ranked the best. The first two searches, which were independent, ended on the same energy. r²SCAN relaxed 6 candidates, and this is the lowest that ended soundly, or the simplest within 0.003 J/m² plus 0.7% of it. The cut is the weakest that the potential found among 33 flat and wavy ones.", "lab_check": "This sort missed its lab check, of clean boundaries in metals. The median of three of our higher-energy boundaries stood for a polycrystal. The energies were measured hot, and ours are at 0 K. Works of separation are unchecked.", "our_tests": "These are of samples from all our crystals. Of 62 boundaries searched again, about three times as long and from other seeds, 4 fell by 3 to 5% in energy and no other by over 1%. In 30, grains 1.7 times as thick changed the energy by 1.3% on average (at most 6.5%), and the excess volume by 0.03 Å (10% of its mean). Relaxing 13 again, with no symmetry and the program's own tolerances and test for saddles, left 12 within 0.5%, while one grain of the other transformed. On six, VASP's r²SCAN was within 3% of our DFT code's in the work of separation, and in the energy within 4%, or 0.003 J/m² for a twin of 0.02.", "geometry": {"relation": "The upper grain is the lower one turned by 180° about the boundary's normal.", "disorientation_deg": 38.9, "lower_grain's_directions": {"x": "[1-10]", "y": "[11-4]"}, "r²SCAN_lattice_constants_A": [3.151, 3.151, 3.151], "in_series": ["symmetric tilt about [1-10], at 141.1° (the tilt angle, which is 0° on (001))", "the misorientation of the (114) twin, on other planes through [1-10], at 90.0° (the plane's inclination to (114))"]}, "boundary_energy_J_m2": {"r²SCAN": 2.258, "PBEsol": 2.194, "RPBE": 2.015}, "work_of_separation_J_m2": {"r²SCAN": 4.32, "PBEsol": 4.64, "RPBE": 3.72}, "agreement": "The methods agree on the sign of the boundary's energy, and span 11% of r²SCAN's value. The methods agree on the sign of the work of separation, and span 21% of r²SCAN's value.", "r²SCAN_form": {"about": "A bond joins atoms within 3.8 Å. An atom is disturbed if its nearest shells, of twelve or more atoms, lie, as a root mean square, over a tenth of the shortest bond from their places in either grain. A hole's radius is the distance from its middle to the nearest nucleus. Counts are for one boundary.", "excess_volume_A3_per_A2": 0.25, "repeat_in_coincidence_cells": 1, "repeat's_area_A2": 29.8, "the_boundary's_plane_is": "no mirror or glide plane", "disturbed_atoms_per_nm2": 33.6, "net_bonds_missing_per_nm2": 13.4, "bonds_cut_in_separation_per_nm2": 53.7, "shortest_distances_A": {"bicrystal": {"Mo–Mo": 2.41}, "bulk": {"Mo–Mo": 2.73}}, "roomiest_hole's_radius_A": {"bicrystal": 2.11, "bulk": 1.76}}, "r²SCAN_sites": {"about": "The 11 most disturbed of the boundary's unlike sites, and then the bulk's.", "columns": ["element", "height_over_the_boundary_A", "in_each_repeat", "bonds", "shortest_bond_A", "mean_bond_A", "voronoi_volume_A3", "bader_charge_e"], "rows": [["Mo", 0.53, 1, 11, 2.41, 2.76, 14.9, -0.22], ["Mo", -0.79, 1, 12, 2.58, 2.87, 16.2, -0.1], ["Mo", 0.55, 1, 14, 2.69, 2.98, 16.9, -0.02], ["Mo", 0.97, 1, 15, 2.73, 3.1, 18.6, 0.13], ["Mo", -1.09, 1, 14, 2.69, 2.98, 17.2, 0.1], ["Mo", -2.21, 1, 12, 2.59, 2.86, 16.0, -0.12], ["Mo", 1.78, 1, 12, 2.58, 2.84, 15.4, -0.1], ["Mo", -1.8, 1, 14, 2.41, 2.97, 16.2, 0.01], ["Mo", -2.69, 1, 14, 2.69, 2.96, 16.6, 0.07], ["Mo", 2.28, 1, 14, 2.67, 2.94, 16.4, 0.08], ["Mo", 2.84, 1, 14, 2.46, 2.91, 15.4, 0.0], ["Mo", "bulk", null, 14, 2.73, 2.91, 15.6, 0.0]]}, "r²SCAN_other_forms": [{"repeat_in_coincidence_cells": 2, "boundary_energy_J_m2": 2.308, "excess_volume_A3_per_A2": 0.26}, {"repeat_in_coincidence_cells": 3, "boundary_energy_J_m2": 2.345, "excess_volume_A3_per_A2": 0.28}], "r²SCAN_structure": {"about": "The relaxed bicrystal, in Cartesian Å. One boundary lies at z = 12.86, and the other at about 0.", "cell": [[4.456, 0.0, 0.0], [2.228, 6.684, 0.0], [0.0, 0.0, 25.712]], "atoms": ["Mo 2.23 5.87 0.53", "Mo 4.46 4.36 0.55", "Mo 2.23 2.85 0.97", "Mo 4.46 1.44 1.78", "Mo 4.46 6.61 2.28", "Mo 2.23 5.04 2.84", "Mo 4.46 3.60 3.25", "Mo 2.23 2.11 3.81", "Mo 4.46 0.64 4.37", "Mo 4.46 5.83 4.88", "Mo 2.23 4.33 5.39", "Mo 4.46 2.85 5.92", "Mo 2.23 1.37 6.44", "Mo 2.23 6.56 6.98", "Mo 4.46 5.08 7.50", "Mo 2.23 3.59 8.02", "Mo 4.46 2.11 8.54", "Mo 2.23 0.61 9.08", "Mo 2.23 5.82 9.59", "Mo 4.46 4.34 10.16", "Mo 2.23 2.86 10.64", "Mo 4.46 1.43 11.05", "Mo 4.46 6.50 11.77", "Mo 2.23 5.02 12.07", "Mo 4.46 0.81 13.38", "Mo 2.23 2.32 13.41", "Mo 4.46 3.84 13.83", "Mo 2.23 5.24 14.64", "Mo 2.23 0.07 15.14", "Mo 4.46 1.64 15.69", "Mo 2.23 3.09 16.11", "Mo 4.46 4.57 16.66", "Mo 2.23 6.04 17.23", "Mo 2.23 0.86 17.73", "Mo 4.46 2.35 18.25", "Mo 2.23 3.83 18.78", "Mo 4.46 5.32 19.30", "Mo 4.46 0.12 19.83", "Mo 2.23 1.60 20.36", "Mo 4.46 3.10 20.87", "Mo 2.23 4.57 21.39", "Mo 4.46 6.07 21.94", "Mo 4.46 0.87 22.45", "Mo 2.23 2.34 23.02", "Mo 4.46 3.83 23.50", "Mo 2.23 5.26 23.91", "Mo 2.23 0.19 24.62", "Mo 4.46 1.66 24.92"]}, "run_times": ["search for the boundary's low forms, on the learned potential NEP89 (in LAMMPS) and the learned potential PET-MAD, 2 runs: 432 to 442 s each on 16 vCPUs (AMD EPYC, Intel Xeon).", "r²SCAN relaxation of the bulk, in our DFT code (1 atoms): 12 s on 16 vCPUs (AMD EPYC).", "r²SCAN relaxation of one form of the boundary, with single points of it and of the perfect crystal, in our DFT code, 4 runs (48 to 98 atoms): 144 to 365 s each on 16 vCPUs (AMD EPYC).", "r²SCAN relaxation of one form of the boundary, with single points of it and of the perfect crystal, in our DFT code, 2 runs (142 to 146 atoms): 353 to 456 s each on 32 vCPUs (AMD EPYC).", "search for the boundary's lowest vacancy and self-interstitial, on the search's potentials (144 atoms): 132 s on 16 vCPUs (AMD EPYC).", "r²SCAN relaxation of the boundary's supercell, in our DFT code, 2 runs (144 atoms): 104 to 165 s each on 16 vCPUs (AMD EPYC).", "search for the weakest cut, on the learned potential PET-MAD (48 atoms): 38 s on 16 vCPUs (AMD EPYC).", "r²SCAN relaxation and single point of the cleaved cell, in our DFT code (48 atoms): 489 s on 16 vCPUs (AMD EPYC).", "r²SCAN single points of the bicrystal and the perfect crystal, in our DFT code, 2 runs (48 to 98 atoms): 308 to 1,488 s each on 16 vCPUs (AMD EPYC).", "PBEsol relaxation of the bulk, in our DFT code (1 atoms): 13 s on 16 vCPUs (AMD EPYC).", "PBEsol single points of the bicrystal and the perfect crystal, in our DFT code (48 atoms): 185 s on 16 vCPUs (AMD EPYC).", "PBEsol single point of the cleaved cell, in our DFT code (48 atoms): 151 s on 16 vCPUs (AMD EPYC).", "RPBE relaxation of the bulk, in our DFT code (1 atoms): 13 s on 16 vCPUs (AMD EPYC).", "RPBE single points of the bicrystal and the perfect crystal, in our DFT code (48 atoms): 154 s on 16 vCPUs (AMD EPYC).", "RPBE single point of the cleaved cell, in our DFT code (48 atoms): 168 s on 16 vCPUs (AMD EPYC).", "r²SCAN single points of the bicrystal and the perfect crystal, in our DFT code (146 atoms): 955 s on 32 vCPUs (AMD EPYC)."]}